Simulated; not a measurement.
{"fragment": "CH3NCH2", "formula": "C2H5N", "covered_by": "O*, 20 in the cell, or 13.7 a nm²", "face": "θ-CuAl₂(001)", "about": "Part of a network of reactions for the thermal atomic layer deposition of CuAl2 on itself. The slab was cut from the crystal at rev-vdW-DF2's lattice (a = 6.044, c = 4.870 Å), and is 7.1 Å thick, with its lowest 55% of atoms held and Al outermost. In rev-vdW-DF2 it had the lowest surface energy of 29 endings of 9 low-index faces that aren't polar, each in its smallest cell, at chemical potentials midway between those of the film's equilibria with its two neighbouring solids. In rev-vdW-DF2's tests of this slab with Cl, CO and an adatom, a finer k-mesh than the energies' moved an energy of adsorption by up to 0.07 eV (5.8%), a wider cell (where the site was the same) by 0.02 eV (1.8%), and more held layers by 0.10 eV (8.0%), where the percentages are of those energies' mean size. The film is taken to be this form of the crystal, though it may grow in another, or be amorphous.", "method": "Plane-wave PAW DFT in our DFT code. rev-vdW-DF2 made the structures and vibrations, from starts that learned potentials proposed, and r²SCAN+rVV10, optB88-vdW and RPBE are single points on those structures. optB88-vdW is close kin to rev-vdW-DF2, so their agreement shows little. RPBE has no dispersion, so it binds large fragments too weakly, to the slab and to each other. A star marks what is adsorbed. Energies are electronic, with no zero-point energy unless they say so. PET-MAD ran with D3 dispersion. The slab is Al64Cu24, with its lowest 48 atoms held, in a cell of 1.46 nm² by 25 Å, with a dipole correction. Its k-mesh is 3×3 for structures and 3×3 for energies, which are extrapolated from a Gaussian smearing of 0.2 eV. Each energy had a search for lower electronic states. rev-vdW-DF2's also tested for a magnet, and the other methods have spin only where it found one. In a bond or a structure the slab's atoms are marked (s) and the layer's (l), and z is from the slab's highest atom under the layer alone. Atoms count as bonded within 1.22 times the sum of their covalent radii plus 0.1 Å, and hollows of different stacking aren't told apart. Wavenumbers are with the slab held still, so by the reduced mass the stretch of a bond to one of its atoms is too low, by up to about half where that atom is much the lighter. The layer is held still too, so the stretch of a heavy atom's bond to one of its light atoms can be several times too low. The layer's copies are spectators, and whatever the equation names is added to them. Every structure has that same count, which stay whole on the slab but are arranged anew, and its energy is taken against the layer alone, as its own search arranged it, which needn't be the lowest way. What is added can squeeze the spectators into the rest of a small cell, which can cost more than on a wide face at this coverage. Only a metal atom that is added, bare or in a complex, may bond to spectators, and not if one of its ligands is their like. Any other bond to one counts as another species, and so as another step. Whether such a layer would form, or last at a process's temperature, isn't tested here.", "the_layer_alone_in_rev-vdW-DF2": {"copies_by_their_bonds": {"O to 3 Al": 12, "O to 2 Al and 1 Cu": 6, "O to 2 Al": 2}, "copies_under_a_slab_atom": 3, "it_rebuilds_the_face": "It moves atoms of the slab by up to about 1.8 Å."}, "known_errors": ["Against 9 binding energies of H, O and small molecules on Ru, Rh and Ir, derived from measurements, the mean absolute error was 0.33 eV (29% of the mean size) in rev-vdW-DF2, 0.49 (43%) in r²SCAN+rVV10, 0.33 (29%) in optB88-vdW and 0.29 (25%) in RPBE. In rev-vdW-DF2, all of them were too strong. RPBE's error is mostly that of NH₃ and two alkanes, which it binds too weakly or not at all. In rev-vdW-DF2, 7 differences between them of over 0.2 eV (0.61 on average) were 25% off, and 100% had the right sign. So rev-vdW-DF2 missed our pass mark (0.2 eV and 25%, with differences under 50% off and 85% right in sign). Trends between faces are barely tested. No measured case had a halogen, a precursor or a large ligand, or was on Mo or a compound.", "That check is of clean faces. Among spectators only two values were checked, water's binding among O on Ru and CO's barrier to burning among O on Rh (with 0.44 of a layer, against the measured 0.5), and the mean absolute error was 0.18 eV (20% of the mean size) in rev-vdW-DF2, 0.33 (37%) in r²SCAN+rVV10, 0.18 (21%) in optB88-vdW and 0.27 (30%) in RPBE. These are too few for a pass.", "A lower arrangement may exist. A fragment that is no step's reactant has seldom had such a start.", "Of 161 random states and tops on covered faces, a search twice as long from another seed found one lower by over 0.1 eV for 29 (18%), by 1.12 eV at most, and only a higher one for 25. It found one for 1 of the 2 that had none.", "In 14 random cases with no spin in the narrower cells, VASP's r²SCAN+rVV10 gave the saddles' heights over their two ends within 0.008 eV of this program's on average (1.0% of their mean size), and 0.04 eV at worst."], "search": "The learned potential PET-MAD relaxed 120 starts, and then 64 changes to the lowest. Some were set aside, as two spectators came within bonding distance (12 starts); one of the slab's atoms left its site (2 starts); it bonded to a spectator (1 start). Another learned potential relaxed the lowest again. DFT relaxed 3 of the proposed structures.", "reaction": "CH3NCH2(g) → CH3NCH2*", "its_energy_eV": {"covered": {"r²SCAN+rVV10": -2.55, "optB88-vdW": -2.49, "RPBE": -1.15, "signs": "agree"}, "clean": {"rev-vdW-DF2": -2.39, "r²SCAN+rVV10": -2.67, "optB88-vdW": -2.46, "RPBE": -1.57}}, "rise_from_the_clean_face_eV": {"r²SCAN+rVV10": 0.12, "optB88-vdW": -0.03, "RPBE": 0.42, "signs": "too near zero to tell"}, "in_rev-vdW-DF2": {"bonded": "C to 1 Al; N to 2 Al", "bonded_on_the_clean_face": "C to 1 Al; N to 2 Al", "bonds_to_the_slab_Å": {"C1–Al(s)": [2.05], "N4–Al(s)": [1.99, 2.01]}, "own_bonds_Å": {"C1–H2": 1.1, "C1–H3": 1.11, "C1–N4": 1.52, "N4–C5": 1.49, "C5–H6": 1.1, "C5–H7": 1.1, "C5–H8": 1.1}, "bader_charge_e": -1.56, "bader_charges_e": {"C1": -0.37, "H2": -0.01, "H3": -0.01, "N4": -1.47, "C5": 0.3, "H6": -0.0, "H7": 0.0, "H8": 0.0}, "work_function_eV": {"the_layer_alone": 4.27, "with_it": 3.87}, "to_the_nearest_spectators_Å": ["N4–O(l) 2.82", "C1–O(l) 2.82", "N4–O(l) 2.90"], "structure_Å": "C1 0.00 0.00 1.27; H2 0.77 -0.66 1.71; H3 -0.57 0.39 2.14; N4 0.67 1.21 0.64; C5 0.96 2.21 1.71; H6 1.55 1.74 2.51; H7 0.02 2.59 2.16; H8 1.52 3.07 1.31; Al(s) -1.48 -0.95 0.23; Al(s) -0.52 1.74 -0.86; Al(s) 2.31 0.96 -0.50; O(l) 2.41 2.65 -1.05; O(l) -2.07 0.78 -0.47; O(l) -0.23 3.64 -0.68"}, "doubts": ["Some of these results are doubtful; see the notes after them."], "notes_on_the_results": {"doubts": ["CH3NCH2*, with the layer, moves an atom of the slab by about 2.02 Å, so it doesn't simply lie on the face as that was cut."]}, "run_times": ["a search for a fragment's layers with the learned potential PET-MAD (120 atoms): 2,505 s on 16 vCPUs (AMD EPYC).", "anneals by molecular dynamics, and relaxations with a learned potential, and not DFT (108 atoms): 103 s on one shared H100.", "relaxations with a learned potential, and not DFT, 2 runs (108 to 116 atoms): 1 to 2 s each on one shared H100.", "rev-vdW-DF2 relaxation of a slab in our DFT code, 8 runs (108 to 116 atoms): 88 to 445 s each on 16 vCPUs (AMD EPYC, Intel Xeon).", "rev-vdW-DF2 single point on a slab in our DFT code, with a search for lower electronic states, 4 runs (108 to 116 atoms): 48 to 338 s each on 16 vCPUs (AMD EPYC).", "a search for a fragment's poses with the learned potential PET-MAD (96 atoms): 523 s on 16 vCPUs (AMD EPYC).", "a search for a fragment's poses among spectators with the learned potential PET-MAD (116 atoms): 1,314 s on 16 vCPUs (AMD EPYC).", "r²SCAN+rVV10 single point on a slab in our DFT code, with a search for lower electronic states, 2 runs (108 to 116 atoms): 229 to 245 s each on 16 vCPUs (AMD EPYC, Intel Xeon).", "optB88-vdW single point on a slab in our DFT code, with a search for lower electronic states, 2 runs (108 to 116 atoms): 57 to 281 s each on 16 vCPUs (AMD EPYC, Intel Xeon).", "RPBE single point on a slab in our DFT code, with a search for lower electronic states, 2 runs (108 to 116 atoms): 76 to 104 s each on 16 vCPUs (Intel Xeon).", "rev-vdW-DF2 force constants of an adsorbate by finite differences in our DFT code, 2 runs (116 atoms): 1,150 to 3,575 s each on 16 vCPUs (Intel Xeon)."]}